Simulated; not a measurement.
{"formula": "RbLiNp2S4", "space_group": "Cmcm", "property": "Bader charges", "method": {"name": "r²SCAN, with Bader's analysis of the density", "program": "our DFT code", "known_error": "In our tests on over 100 crystals, our DFT code's and VASP's mean charges of an element differed by 0.01 e in the median, and by about 0.3 e at most, in perchlorates, where our DFT code's match a calculation with all the electrons."}, "notes": ["Sites are numbered by element in the order of the structure's list, and are given only where an element's atoms differ by 0.05 e or more.", "A Bader charge is not an oxidation state: in a salt it's usually smaller, and in an alloy it also counts how the atoms share the space.", "Our own script averages the atoms' charges, and gives any maximum of the density on a bond between two like atoms of a non-metal or metalloid to those atoms.", "The values leave out spin–orbit coupling.", "The remaining notes are on the crystal's structure and ground state.", "A partly filled 5f shell has several states in r²SCAN, and a calculation can end in one that is up to 0.1 eV per atom above the lowest, with another gap and another ranking of the magnetic orders.", "The ground state's moments on neptunium are the spins alone, without the orbital moments that spin–orbit coupling brings. The real moments on neptunium, and their order, may be quite different, or they may vanish.", "r²SCAN puts the filled 5f levels of neptunium too high and the empty ones too low, so the real gap may be much wider than r²SCAN's.", "r²SCAN can choose the wrong magnetic order, or give one to a crystal that really has none."], "caution": "The crystal's structure or ground state is in some doubt; see the notes after the results.", "values": {"mean_charges_e": {"Rb": 0.82, "Li": 0.87, "Np": 1.88, "S": -1.36}, "charges_of_unlike_sites_e": {"S1": -1.35, "S2": -1.42, "S3": -1.34}, "mean_basin_volumes_Å3": {"Rb": 27.5, "Li": 3.4, "Np": 21.7, "S": 32.8}}, "structure": {"cell": {"a": 4.156, "b": 13.938, "c": 14.189}, "sites": [["Rb", "4c", 0, 0.1061, 0.25], ["Li", "4c", 0, 0.8323, 0.25], ["Np", "8f", 0, 0.3672, 0.059], ["S", "4a", 0, 0, 0], ["S", "4c", 0, 0.4195, 0.25], ["S", "8f", 0, 0.2588, 0.6076]], "relaxed_in": "r²SCAN", "starting_structure": "a calculated one from the Alexandria database"}, "ground_state": {"method": "r²SCAN", "program": "our DFT code", "energy_above_hull_meV_per_atom": 0, "magnetic_order": "antiferromagnetic", "kind_of_order_is_decided_in_this_method": false}, "notes_on_the_results": {"notes": ["The remaining notes are on the crystal's structure and ground state.", "Its orders lie further apart than couplings of spins could put them, mostly by their fillings of the 5f orbitals, so the order is in doubt."]}, "run_times": {"this_property": ["Our DFT code, r²SCAN single point with Bader charges (16 atoms, 96 k-points, spin-polarised): 76 s on 16 vCPUs (Intel Xeon)."]}}